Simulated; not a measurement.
{"formula": "BaIn6Ga2", "space_group": "P4/mmm", "property": "plasma frequency and Fermi velocity", "method": {"name": "r²SCAN", "program": "The DFT code and BoltzTraP2 26.3.1", "known_error": "In our tests on 28 metals, its plasma frequencies missed the measured ones by 13% in the median and were mostly too high, most of all in the magnets Fe and FeSn, at 1.7 and 2.6 times the measured."}, "notes": ["BoltzTraP2 interpolated the bands from 3759 irreducible k-points. The sums over the Fermi surface are at 300 K, without spin–orbit coupling. The plasma frequency is Drude's, unscreened. All electrons are taken to have one mean free path λ, which isn't calculated. Correlations that make electrons heavier are left out."], "structure": {"cell": {"a": 4.674, "c": 10.845}, "sites": [["Ba", "1a", 0, 0, 0], ["In", "1b", 0, 0, 0.5], ["In", "1d", 0.5, 0.5, 0.5], ["In", "4i", 0, 0.5, 0.277], ["Ga", "2h", 0.5, 0.5, 0.1182]], "relaxed_in": "r²SCAN", "starting_structure": "a calculated one from the Alexandria database"}, "values": {"plasma_frequency_eV": 5.51, "rms_fermi_velocity_1e5_m_per_s": 8.09, "resistivity_times_mean_free_path_1e-16_ohm_m2": 14.0, "lowest_plasma_frequency_eV": 4.31, "highest_plasma_frequency_eV": 6.02, "resistivity_times_mean_free_path_along_best_axis_1e-16_ohm_m2": 11.9, "resistivity_times_mean_free_path_along_worst_axis_1e-16_ohm_m2": 21.7}, "ground_state": {"method": "r²SCAN", "program": "dft", "energy_above_hull_meV_per_atom": 80, "magnetic_order": "none"}, "notes_on_the_results": {"notes": ["The plasma frequency is 6.02 eV in the ab plane and 4.31 along c, with a root mean square of 5.51. On their own k-mesh, these sums have 0.47 states per eV and atom at the Fermi level.", "The resistivity times λ is 11.9 × 10⁻¹⁶ Ω m² in the ab plane and 21.7 along c, with a harmonic mean of 14.0."]}, "run_times": {"this_property": ["r²SCAN single point with band energies (9 atoms, 196 k-points, bands at 40 k-points): 12 s on 4 vCPUs (AMD EPYC).", "r²SCAN single point with band energies, 11 runs (9 atoms, 196 k-points): from 9 s (bands at 98 k-points) to 47 s (bands at 1,880 k-points) on 16 vCPUs (AMD EPYC), summing to 4.3 min.", "BoltzTraP2, band interpolation and Boltzmann transport, 5 runs (9 atoms, 6 bands): from 8 s (40 irreducible k-points) to 30 s (1,440 irreducible k-points) on 4 vCPUs (AMD EPYC), summing to 79 s.", "BoltzTraP2, band interpolation and Boltzmann transport (9 atoms, 6 bands, 3,759 irreducible k-points): 78 s on 32 vCPUs (AMD EPYC).", "Together these used 1.9 vCPU-hours."]}}